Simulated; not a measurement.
{"formula": "Ba6PtS", "space_group": "R-3", "property": "band gap", "method": {"name": "HSE06, without phonons or spin–orbit coupling", "program": "dft", "known_error": "In our tests HSE06 closed several narrow gaps, of up to 0.3 eV, and an optical one of 0.75 eV. A zero can also be false where the real crystal has a lower symmetry."}, "notes": ["The calculation keeps the crystal's symmetry, so it could miss a gap that needs orbitals or charges to order, or atoms to pair."], "caution": "The crystal's structure or ground state is in some doubt; see the notes after the results.", "structure": {"cell": {"a": 7.884, "c": 22.61}, "sites": [["Ba", "18f", 0.002, 0.3507, 0.7491], ["Pt", "3a", 0, 0, 0], ["S", "3b", 0, 0, 0.5]], "relaxed_in": "r²SCAN", "starting_structure": "a calculated one from the Alexandria database"}, "values": {"band_gap_eV": 0.0, "band_gap_with_spin_orbit_eV": null}, "ground_state": {"method": "r²SCAN", "program": "dft", "energy_above_hull_meV_per_atom": 83, "band_gap_eV": 0.0, "band_gap_with_spin_orbit_eV": 0.0, "magnetic_order": "none", "kind_of_order_is_decided_in_this_method": false}, "notes_on_the_results": {"notes": ["HSE06 with spin–orbit coupling wasn't run, since so plain a metal would have no gap with it either.", "The remaining notes are on the crystal's structure and ground state.", "A rougher run with a net moment of 1 μB held in the primitive cell lay 8.1 meV per atom lower, so a state with moments probably lies lower."]}, "run_times": {"this_property": ["HSE06 single point with band energies (8 atoms, 50 k-points, bands at 7 k-points): 30 s on 16 vCPUs (AMD EPYC).", "HSE06 single point (8 atoms, 50 k-points): 15 s on 16 vCPUs (AMD EPYC).", "Together these used 12 vCPU-minutes."]}}